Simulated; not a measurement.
{"material": "amorphous Sn₀.₈Hf₀.₂O₂ on 4H-SiC", "family": "amorphous insulators on GaN and silicon carbide", "design": {"channel": "4H-SiC", "host": "Sn", "guest": "Hf", "share": 0.2, "nitrogen": 0}, "what": "one cell of amorphous Sn₀.₈Hf₀.₂O₂", "formula": "Hf7Sn28O70", "method": "Quenched from the melt with the learned potential PET-MAD, which also gave the vibrations, and relaxed with its cell in r²SCAN (our DFT code). The gap with vibrations is from one snapshot, so its difference from the gap at rest is noisy. A gap is at Γ. It passes over one filled level for every 20 anions, and up to as many empty ones that are spread over fewer than ten atoms. The optical permittivity is from r²SCAN in VASP.", "check_against_measurements": {"summary": "Barriers for holes were compared with 18 photoemission values from three groups, mostly of simple oxides on GaN. A change of insulator within one group's values was 0.63 eV off, against 1.03 eV for predicting no change, but among the metal oxides alone it was hardly better than predicting no change. Barriers for electrons failed the same check (1.6 eV off, no better than no change), and oxynitrides, the interface's own dipole and the other properties are unchecked.", "properties": {"barrier for holes": {"bar": "missed, with an error in a change of 0.63 eV, where 0.5 was allowed and predicting no change gives 1.03", "least_change_taken_as_resolved": "0.65 eV"}}, "failed": {"barrier for electrons": "an error in a change of 1.63 eV, against a bar of 0.50 and 1.60 for predicting no change"}}, "known_limit": "Against 12 measured cases on GaN and SiC, ten of this method's conduction edges were within about 0.8 eV, as often high as low. MgO's was about 3 eV too low, and that of an oxide of Al and Ti 1.5 eV too high. So a change in the barrier for electrons between insulators was no better than predicting none.", "caveats": ["By our own rule, a cell is partly crystallised if its cations' strongest Bragg peak is over half a perfect crystal's. Glassy ones have 0.15 to 0.4 of it, and some lie between.", "The hybrid's gaps of these glasses can miss those of real films by about 2 eV either way. Silica's is 9.9 eV against a measured 8.9 (Afanas'ev and Stesmans, 2000), and MgO's barriers on GaN are 2.3 eV for holes and 0.1 for electrons, against a measured 1.2 and 2.8 (Supardan and colleagues, 2019)."], "quench_ps": 13.8, "partly_crystallised": false, "density_g_cm3": 6.975, "optical_permittivity_zz": 4.168, "gap_ev": {"r2scan": 2.092, "hse06": 3.098, "dielectric_dependent_pbe0": 3.74, "dielectric_dependent_pbe0_with_vibrations": 3.585}, "cations": {"Hf": {"anions_around": 6.429, "median_bond_angstrom": 2.133}, "Sn": {"anions_around": 5.857, "median_bond_angstrom": 2.068}}, "largest_force_left_ev_angstrom": 0.049, "structure_from_learned_potential": {"lattice_angstrom": [[11.055, 0.0, 0.0], [0.0, 11.055, 0.0], [0.0, 0.0, 11.055]], "sites_fractional": [["O", 0.6274, 0.3554, 0.4691], ["Sn", 0.2736, 0.0305, 0.1592], ["Sn", 0.8522, 0.0339, 0.739], ["O", 0.3558, 0.3273, 0.6165], ["Hf", 0.8821, 0.7226, 0.6168], ["O", 0.1455, 0.8514, 0.388], ["O", 0.2089, 0.7174, 0.046], ["Hf", 0.589, 0.5156, 0.0092], ["O", 0.6613, 0.7868, 0.2348], ["O", 0.3169, 0.4394, 0.3833], ["Sn", 0.8158, 0.7738, 0.1388], ["O", 0.2049, 0.3522, 0.1505], ["O", 0.8939, 0.2344, 0.1883], ["Sn", 0.1132, 0.1129, 0.8789], ["O", 0.7544, 0.8569, 0.9821], ["O", 0.9525, 0.0471, 0.3814], ["O", 0.8156, 0.5077, 0.3128], ["O", 0.6399, 0.2784, 0.6932], ["O", 0.9535, 0.7189, 0.2569], ["Sn", 0.6091, 0.2396, 0.0866], ["O", 0.1366, 0.5775, 0.2274], ["O", 0.2955, 0.7618, 0.8315], ["Sn", 0.9862, 0.5445, 0.3263], ["O", 0.4665, 0.0829, 0.6498], ["O", 0.8667, 0.4083, 0.8669], ["O", 0.0761, 0.5784, 0.8956], ["O", 0.0144, 0.1287, 0.0374], ["Sn", 0.7954, 0.9462, 0.4147], ["O", 0.1519, 0.1288, 0.2567], ["O", 0.6255, 0.4432, 0.8559], ["O", 0.8495, 0.2517, 0.4221], ["Sn", 0.1501, 0.5029, 0.0535], ["Sn", 0.3261, 0.2899, 0.0213], ["Sn", 0.1406, 0.7628, 0.2194], ["O", 0.8004, 0.6352, 0.8009], ["O", 0.3694, 0.9853, 0.324], ["O", 0.3782, 0.9034, 0.0913], ["O", 0.9573, 0.7355, 0.0122], ["Sn", 0.7119, 0.2118, 0.5359], ["O", 0.8504, 0.3209, 0.6323], ["Sn", 0.7479, 0.4386, 0.7271], ["O", 0.9959, 0.1048, 0.6201], ["O", 0.0483, 0.7097, 0.7084], ["O", 0.3975, 0.2132, 0.4209], ["O", 0.0036, 0.614, 0.496], ["O", 0.5891, 0.0548, 0.1571], ["Sn", 0.0771, 0.9913, 0.4997], ["Hf", 0.146, 0.5957, 0.6103], ["O", 0.2912, 0.7071, 0.5703], ["O", 0.7524, 0.7789, 0.4818], ["Sn", 0.3153, 0.1492, 0.5811], ["Sn", 0.5277, 0.1758, 0.7861], ["O", 0.1597, 0.1946, 0.4809], ["O", 0.7692, 0.0467, 0.5808], ["Sn", 0.1064, 0.7651, 0.8895], ["Sn", 0.7767, 0.3402, 0.2798], ["O", 0.9432, 0.8735, 0.5346], ["Sn", 0.4583, 0.4098, 0.4836], ["O", 0.1025, 0.4118, 0.639], ["O", 0.0614, 0.3817, 0.3815], ["Sn", 0.0036, 0.2842, 0.5395], ["Sn", 0.4085, 0.6587, 0.7212], ["O", 0.7528, 0.1583, 0.0065], ["O", 0.5159, 0.6465, 0.88], ["O", 0.4995, 0.5435, 0.6069], ["Sn", 0.6125, 0.6651, 0.5188], ["Sn", 0.9847, 0.0682, 0.2034], ["O", 0.1136, 0.9273, 0.1473], ["O", 0.5008, 0.7968, 0.4365], ["Hf", 0.8987, 0.2717, 0.9999], ["O", 0.5531, 0.5674, 0.3737], ["O", 0.8403, 0.9437, 0.2178], ["Sn", 0.8961, 0.5691, 0.9501], ["Hf", 0.6423, 0.9988, 0.9934], ["O", 0.7425, 0.6191, 0.0453], ["Hf", 0.2279, 0.2942, 0.3225], ["Sn", 0.3228, 0.843, 0.4419], ["Sn", 0.2395, 0.3588, 0.7647], ["O", 0.2082, 0.1713, 0.73], ["O", 0.1336, 0.3048, 0.9087], ["O", 0.6123, 0.2631, 0.2648], ["O", 0.3214, 0.7384, 0.2868], ["Sn", 0.5043, 0.1097, 0.3098], ["O", 0.2512, 0.9746, 0.5567], ["O", 0.9722, 0.4517, 0.0764], ["Sn", 0.5039, 0.7076, 0.2692], ["O", 0.8159, 0.853, 0.7379], ["O", 0.9327, 0.1601, 0.8374], ["O", 0.3752, 0.1894, 0.1872], ["O", 0.2747, 0.5352, 0.7286], ["Hf", 0.3948, 0.7647, 0.9891], ["O", 0.5648, 0.7582, 0.6773], ["O", 0.2996, 0.4692, 0.9648], ["O", 0.7569, 0.572, 0.592], ["O", 0.391, 0.2902, 0.846], ["O", 0.7287, 0.3819, 0.0907], ["O", 0.0716, 0.9368, 0.8428], ["O", 0.5149, 0.1408, 0.9606], ["Sn", 0.6706, 0.7724, 0.8315], ["O", 0.2598, 0.1127, 0.9933], ["O", 0.6789, 0.0478, 0.8128], ["O", 0.5333, 0.8715, 0.9122], ["O", 0.6504, 0.0675, 0.407], ["O", 0.4887, 0.3725, 0.0696], ["O", 0.4782, 0.6426, 0.1036]]}, "structure_after_r2scan": {"lattice_angstrom": [[10.887, -0.067, 0.229], [-0.067, 10.913, 0.098], [0.229, 0.098, 11.414]], "sites_fractional": [["O", 0.6255, 0.3515, 0.46], ["Sn", 0.2795, 0.0321, 0.1578], ["Sn", 0.8491, 0.0459, 0.731], ["O", 0.351, 0.327, 0.6082], ["Hf", 0.8828, 0.7271, 0.6235], ["O", 0.145, 0.8522, 0.3862], ["O", 0.2067, 0.717, 0.0509], ["Hf", 0.5897, 0.5156, 0.0107], ["O", 0.6666, 0.779, 0.2409], ["O", 0.3231, 0.4354, 0.3749], ["Sn", 0.8169, 0.7758, 0.1354], ["O", 0.2041, 0.3513, 0.1489], ["O", 0.8928, 0.2312, 0.1857], ["Sn", 0.1175, 0.1095, 0.8845], ["O", 0.7437, 0.856, 0.9853], ["O", 0.9504, 0.0443, 0.3782], ["O", 0.8145, 0.5053, 0.3118], ["O", 0.6305, 0.292, 0.6868], ["O", 0.9533, 0.72, 0.2549], ["Sn", 0.6055, 0.2388, 0.0885], ["O", 0.1357, 0.5759, 0.2311], ["O", 0.3, 0.7563, 0.8366], ["Sn", 0.9838, 0.5487, 0.3364], ["O", 0.4678, 0.0899, 0.6559], ["O", 0.8719, 0.4073, 0.8644], ["O", 0.0808, 0.5787, 0.8998], ["O", 0.0125, 0.1251, 0.0365], ["Sn", 0.7932, 0.9465, 0.4159], ["O", 0.1508, 0.126, 0.2574], ["O", 0.6282, 0.4337, 0.865], ["O", 0.8483, 0.2538, 0.4219], ["Sn", 0.1495, 0.5099, 0.0605], ["Sn", 0.3229, 0.3001, 0.0126], ["Sn", 0.1428, 0.7639, 0.2234], ["O", 0.8005, 0.6369, 0.8047], ["O", 0.3709, 0.9764, 0.3172], ["O", 0.3806, 0.9009, 0.0877], ["O", 0.9556, 0.7384, 0.0091], ["Sn", 0.7073, 0.216, 0.5378], ["O", 0.849, 0.3201, 0.6317], ["Sn", 0.7503, 0.4383, 0.7328], ["O", 0.992, 0.1091, 0.6129], ["O", 0.0455, 0.7055, 0.7107], ["O", 0.4, 0.2043, 0.4213], ["O", 0.0049, 0.616, 0.4995], ["O", 0.5849, 0.0526, 0.1519], ["Sn", 0.0788, 0.9985, 0.4911], ["Hf", 0.1444, 0.5955, 0.6116], ["O", 0.292, 0.7067, 0.5724], ["O", 0.7568, 0.7785, 0.4851], ["Sn", 0.3177, 0.1453, 0.5795], ["Sn", 0.5245, 0.1837, 0.7883], ["O", 0.161, 0.1905, 0.476], ["O", 0.7589, 0.0485, 0.5816], ["Sn", 0.1115, 0.7623, 0.8915], ["Sn", 0.7767, 0.3359, 0.2786], ["O", 0.947, 0.8775, 0.541], ["Sn", 0.458, 0.4133, 0.4788], ["O", 0.1006, 0.408, 0.6353], ["O", 0.0627, 0.3835, 0.3825], ["Sn", 0.0028, 0.2863, 0.5334], ["Sn", 0.4083, 0.6548, 0.7256], ["O", 0.7514, 0.1583, 0.0049], ["O", 0.5198, 0.644, 0.8821], ["O", 0.4941, 0.5419, 0.6058], ["Sn", 0.6114, 0.6661, 0.5205], ["Sn", 0.9852, 0.0667, 0.2022], ["O", 0.1175, 0.9277, 0.1487], ["O", 0.502, 0.7946, 0.435], ["Hf", 0.8995, 0.2708, 0.9991], ["O", 0.5544, 0.5651, 0.38], ["O", 0.8415, 0.9426, 0.2172], ["Sn", 0.8963, 0.5681, 0.9493], ["Hf", 0.6345, 0.0015, 0.9884], ["O", 0.7437, 0.617, 0.0481], ["Hf", 0.2348, 0.2903, 0.3154], ["Sn", 0.3216, 0.8388, 0.4398], ["Sn", 0.234, 0.3524, 0.7542], ["O", 0.2075, 0.1649, 0.7292], ["O", 0.1387, 0.3059, 0.9069], ["O", 0.61, 0.2605, 0.2616], ["O", 0.3218, 0.7307, 0.2916], ["Sn", 0.5065, 0.1041, 0.3089], ["O", 0.2515, 0.9721, 0.5514], ["O", 0.9712, 0.45, 0.0713], ["Sn", 0.5052, 0.7017, 0.272], ["O", 0.8136, 0.8606, 0.7396], ["O", 0.939, 0.154, 0.8383], ["O", 0.377, 0.1898, 0.1932], ["O", 0.2681, 0.5334, 0.7308], ["Hf", 0.3946, 0.758, 0.9922], ["O", 0.565, 0.756, 0.6789], ["O", 0.3073, 0.4873, 0.9767], ["O", 0.7552, 0.575, 0.6013], ["O", 0.3876, 0.3019, 0.8398], ["O", 0.73, 0.3803, 0.0909], ["O", 0.0906, 0.9335, 0.8474], ["O", 0.51, 0.1501, 0.9601], ["Sn", 0.668, 0.7735, 0.8311], ["O", 0.2622, 0.1188, 0.9975], ["O", 0.6774, 0.063, 0.813], ["O", 0.5283, 0.8748, 0.9038], ["O", 0.651, 0.0627, 0.4028], ["O", 0.4846, 0.3721, 0.0721], ["O", 0.4839, 0.6457, 0.1075]]}, "run_times": ["r²SCAN and HSE06 on the channel's crystal in our DFT code (8 atoms): 8 s on 16 vCPUs (Intel Xeon).", "melt, quench and vibrations of the glass with PET-MAD, 6 runs (105 atoms): 2,421 to 2,535 s each on 4 vCPUs (AMD EPYC).", "r²SCAN relaxation of the glass in our DFT code, 6 runs (105 atoms): 154 to 639 s each on 16 vCPUs (AMD EPYC, Intel Xeon).", "levels of the glass in our DFT code, once with HSE06 and twice with dielectric-dependent PBE0, 6 runs (105 atoms): 308 to 719 s each on 16 vCPUs (AMD EPYC, Intel Xeon).", "melt and quench of the insulator on the channel with PET-MAD, 10 runs (285 atoms): 1,310 to 2,521 s each on 16 vCPUs (AMD EPYC).", "r²SCAN relaxation of the stack in our DFT code, 10 runs (381 atoms): 249 to 688 s each on 16 vCPUs (AMD EPYC, Intel Xeon)."]}